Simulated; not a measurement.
{"material": "amorphous Y₀.₆B₀.₄O₀.₉₁N₀.₃₉ on GaN", "family": "amorphous insulators on GaN and silicon carbide", "design": {"channel": "GaN", "host": "Y", "guest": "B", "share": 0.4, "nitrogen": 0.3}, "what": "band alignment of amorphous Y₀.₆B₀.₄O₀.₉₁N₀.₃₉ on GaN(0001)", "method": "The line-up is the mean of 10 stacks in r²SCAN, and the insulator's edges are the median of 6 vibrating cells in dielectric-dependent PBE0. All were quenched with the learned potential PET-MAD. The channel's edges are HSE06's, with spin–orbit coupling. The code is our DFT code, but for the channel's lattice and spin–orbit shift and the permittivity, which are VASP's. The interfaces are abrupt, with no interlayer. A stack has a gap if r²SCAN gives it over 0.3 eV at its one k-point. The others are averaged in, and the barriers are unsound if they are the majority. The optical permittivity is from r²SCAN in VASP.", "check_against_measurements": {"summary": "Barriers for holes were compared with 18 photoemission values from three groups, mostly of simple oxides on GaN. A change of insulator within one group's values was 0.63 eV off, against 1.03 eV for predicting no change, but among the metal oxides alone it was hardly better than predicting no change. Barriers for electrons failed the same check (1.6 eV off, no better than no change), and oxynitrides, the interface's own dipole and the other properties are unchecked.", "properties": {"barrier for holes": {"bar": "missed, with an error in a change of 0.63 eV, where 0.5 was allowed and predicting no change gives 1.03", "least_change_taken_as_resolved": "0.65 eV"}}, "failed": {"barrier for electrons": "an error in a change of 1.63 eV, against a bar of 0.50 and 1.60 for predicting no change"}}, "known_limit": "Against 12 measured cases on GaN and SiC, ten of this method's conduction edges were within about 0.8 eV, as often high as low. MgO's was about 3 eV too low, and that of an oxide of Al and Ti 1.5 eV too high. So a change in the barrier for electrons between insulators was no better than predicting none.", "caveats": ["By our own rule, a cell is partly crystallised if its cations' strongest Bragg peak is over half a perfect crystal's. Glassy ones have 0.15 to 0.4 of it, and some lie between.", "The hybrid's gaps of these glasses can miss those of real films by about 2 eV either way. Silica's is 9.9 eV against a measured 8.9 (Afanas'ev and Stesmans, 2000), and MgO's barriers on GaN are 2.3 eV for holes and 0.1 for electrons, against a measured 1.2 and 2.8 (Supardan and colleagues, 2019)."], "percent_of_stacks_with_a_gap": 100.0, "channel_gap_ev": 3.154, "values": {"electron_barrier_ev": 1.717, "hole_barrier_ev": -0.006, "insulator_gap_ev": 4.865, "density_g_cm3": 4.136, "optical_permittivity": 3.778}, "standard_errors_of_sampling": {"electron_barrier_ev": 0.17, "hole_barrier_ev": 0.173, "insulator_gap_ev": 0.182, "density_g_cm3": 0.047, "optical_permittivity": 0.045}, "partly_crystallised_but_counted_with_the_rest": {"stacks": "0 of 10", "cells_of_the_glass": "0 of 6"}, "definitions": "The barrier for holes is the channel's valence edge less the insulator's, and that for electrons is the insulator's conduction edge less the channel's. By our own rule, the glass's valence edge passes over one filled level for every 20 anions, which in oxides usually puts it 0.2 to 0.7 eV under the highest, and with nitrogen can put it further. Its conduction edge passes over up to as many empty levels that are spread over fewer than ten atoms.", "run_times": ["r²SCAN and HSE06 on the channel's crystal in our DFT code (4 atoms): 11 s on 16 vCPUs (Intel Xeon).", "melt, quench and vibrations of the glass with PET-MAD, 6 runs (115 atoms): 1,959 to 2,576 s each on 4 vCPUs (AMD EPYC).", "r²SCAN relaxation of the glass in our DFT code, 6 runs (115 atoms): 217 to 849 s each on 16 vCPUs (Intel Xeon).", "levels of the glass in our DFT code, once with HSE06 and twice with dielectric-dependent PBE0, 6 runs (115 atoms): 375 to 1,295 s each on 16 vCPUs (Intel Xeon).", "melt and quench of the insulator on the channel with PET-MAD, 10 runs (291 atoms): 919 to 2,145 s each on 16 vCPUs (AMD EPYC).", "r²SCAN relaxation of the stack in our DFT code, 10 runs (381 atoms): 495 to 1,134 s each on 16 vCPUs (Intel Xeon)."]}